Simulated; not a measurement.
{"material": "amorphous Si₄₄B₄₀Al₁₆ oxynitride with 27% N", "family": "silicate glasses and oxynitrides", "design": {"base": "Si", "second": "Al", "second_percent": 16, "third": "B", "third_percent": 40, "fourth": null, "fourth_percent": 0, "nitrogen": 27}, "nominal_atomic_percent": {"Al": 6.36, "B": 15.9, "N": 16.27, "O": 43.98, "Si": 17.49}, "method": "One cell of this glass, which learned potentials quenched from the melt and DFT then relaxed. One cell's values scatter about the glass's. Springs kept the hot anions from pairing. So fast a quench leaves more disorder than a real glass has, and the composition may really crystallise or unmix. VASP then calculated the cells in r²SCAN+rVV10 at one k-point, without spin. A cell counts as relaxed if no force is over 0.15 eV/Å. A learned potential proposes how the ions follow a strain or a field, and directions in which it slides are pinned. That can leave one cell's modulus a fifth too high. The moduli are Voigt's averages, an upper bound. Neighbours are counted within 1.32 times the cation's usual distance to its three nearest anions, and their means are over the cations. The mean bond length averages each kind of bond's median. The formation energy is from the elements' crystals and molecules, whose runs had their own cutoff and k-meshes, with no correction. The electrons' responses are plain r²SCAN's. The spectrum is of independent electrons on a finer mesh, with the empty bands raised by HSE06's shift. Tauc's line is fitted where α is 30,000 to 200,000 per cm, and no gap is given where it ends well below the cells' lowest transitions. The index is at 633 nm, from ε∞ in a finite field, with that spectrum's dispersion.", "check_against_measurements": {"summary": "Against measurements on dense films and bulk glasses of oxides and oxynitrides, this method's mean error, and its root-mean-square error in a change, were: density 1% low and 5% (45 cases); Young's modulus 18% low and 21% (29 cases); index 1% high and 3% (34 cases); dielectric constant κ 3% low and 37% (76 cases); Tauc gap 13% low and 23% (31 cases, and 1 with no value). Over amorphous materials of all sorts, they were 1% high and 2% for 50 bond lengths, and 1% high and 13% for 53 coordination numbers. No formation energy or thermal conductivity was compared.", "properties": {"density": {"bar": "met", "least_change_taken_as_resolved": "12%"}, "Young's modulus": {"bar": "missed, with an error in a change of 21% (23% among films), against a bar of 11% and 64% for predicting no change", "least_change_taken_as_resolved": "26%"}, "refractive index": {"bar": "missed, with an error in a change of 4.1% among films, against a bar of 3.5% and 19% for predicting no change", "least_change_taken_as_resolved": "7%"}, "dielectric constant κ": {"bar": "missed, with an error in a change of 37% (45% among films), against a bar of 15% and 90% for predicting no change", "least_change_taken_as_resolved": "57%"}, "Tauc gap": {"bar": "missed, with an error in a change of 23%, against a bar of 9% and 39% for predicting no change", "least_change_taken_as_resolved": "26%"}, "mean bond length": {"bar": "missed, with an error in a change of 2.7% among films, against a bar of 2% and 22% for predicting no change", "least_change_taken_as_resolved": "4%"}, "mean coordination number": {"bar": "missed, with an error in a change of 13% (15% among films), against a bar of 10% and 69% for predicting no change", "least_change_taken_as_resolved": "17%"}}}, "caution": "Some of these results are doubtful; see the notes after them.", "atoms_in_the_cell": {"Al": 6, "B": 16, "N": 16, "O": 43, "Si": 17}, "density_g_per_cm3": 2.412, "youngs_modulus_gpa": 92.865, "mean_coordination": 3.641, "mean_bond_length_angstrom": 1.597, "formation_energy_ev_per_atom": -2.217, "static_dielectric_constant": 5.435, "refractive_index": 1.641, "tauc_gap_ev": 5.218, "bulk_modulus_gpa": 59.459, "shear_modulus_gpa": 37.455, "electronic_dielectric_constant": 2.648, "hse06_gap_between_levels_at_gamma_ev": 5.179, "failures": [], "structure_from_the_learned_potential": {"cubic_cell_side_angstrom": 10.641, "positions_angstrom": {"Al": [[0.818, 1.582, 7.02], [1.297, 1.623, 1.079], [0.514, 8.24, 4.396], [10.019, 5.65, 10.087], [8.333, 2.547, 8.108], [2.012, 7.229, 7.88]], "B": [[2.906, 2.167, 5.218], [2.561, 9.035, 5.901], [5.812, 7.007, 10.239], [0.735, 5.876, 3.147], [9.237, 6.025, 1.888], [5.479, 9.49, 9.784], [10.472, 6.166, 5.86], [1.02, 0.383, 4.799], [4.704, 2.439, 8.713], [2.401, 10.06, 8.22], [4.898, 0.894, 0.131], [6.307, 0.641, 7.93], [9.559, 0.243, 1.661], [5.174, 1.514, 4.078], [6.123, 5.358, 4.759], [2.672, 1.057, 9.361]], "N": [[1.634, 1.539, 5.349], [8.041, 10.432, 5.376], [2.792, 8.262, 1.022], [9.725, 5.141, 5.74], [9.096, 6.358, 8.694], [2.575, 9.015, 7.294], [4.076, 1.614, 9.76], [5.006, 5.965, 4.942], [5.749, 1.523, 1.166], [6.588, 5.909, 9.785], [7.979, 3.915, 9.292], [6.114, 2.379, 3.429], [2.403, 10.221, 9.631], [0.274, 6.985, 0.408], [8.298, 0.255, 2.554], [4.762, 10.066, 0.278]], "O": [[10.213, 1.33, 1.268], [2.439, 0.36, 1.471], [5.816, 0.171, 3.898], [1.744, 3.217, 1.539], [6.498, 4.113, 1.285], [8.803, 7.322, 1.816], [7.24, 5.386, 6.968], [1.566, 1.947, 9.927], [6.1, 10.35, 8.955], [3.236, 3.377, 5.763], [10.164, 2.301, 8.342], [10.488, 0.474, 4.097], [2.576, 5.676, 7.121], [0.596, 7.206, 5.846], [5.912, 2.031, 8.182], [2.569, 6.727, 9.469], [9.107, 8.676, 10.049], [10.15, 9.631, 1.514], [4.114, 3.832, 2.328], [9.557, 8.738, 4.083], [7.894, 0.792, 7.875], [10.325, 0.25, 6.816], [0.504, 4.383, 9.926], [2.865, 5.874, 1.333], [4.491, 7.738, 3.066], [1.543, 9.671, 4.988], [3.274, 8.149, 5.185], [1.058, 7.18, 3.182], [5.772, 0.185, 6.643], [7.257, 4.754, 4.557], [4.092, 3.586, 8.221], [1.562, 3.29, 7.671], [2.33, 0.851, 7.874], [5.887, 8.565, 5.173], [10.116, 5.44, 2.735], [3.931, 1.508, 4.522], [0.462, 7.939, 8.361], [1.729, 4.945, 3.416], [8.789, 5.18, 0.808], [5.275, 6.853, 0.853], [8.241, 3.025, 6.437], [5.648, 8.149, 9.52], [8.72, 8.892, 7.505]], "Si": [[7.342, 4.653, 0.046], [7.671, 5.498, 8.506], [2.952, 4.135, 7.179], [5.496, 3.076, 1.986], [2.589, 4.37, 2.172], [4.693, 7.563, 4.665], [3.058, 9.842, 0.504], [9.776, 8.217, 0.813], [3.968, 7.247, 1.669], [6.384, 10.077, 5.376], [9.536, 7.991, 8.597], [6.736, 0.956, 2.542], [8.205, 4.529, 5.923], [9.072, 10.255, 4.031], [1.929, 7.018, 0.238], [8.812, 10.398, 6.931], [0.733, 3.098, 9.084]]}}, "structure_relaxed_by_dft": {"cubic_cell_side_angstrom": 10.589, "positions_angstrom": {"Al": [[0.828, 1.596, 6.966], [1.254, 1.615, 1.068], [0.53, 8.192, 4.442], [9.966, 5.617, 10.039], [8.305, 2.547, 8.032], [1.97, 7.237, 7.84]], "B": [[2.896, 2.171, 5.191], [2.581, 9.005, 5.857], [5.767, 6.99, 10.119], [0.707, 5.779, 3.19], [9.178, 5.954, 1.906], [5.447, 9.459, 9.752], [10.44, 6.15, 5.882], [1.013, 0.407, 4.747], [4.688, 2.46, 8.666], [2.391, 10.023, 8.172], [4.899, 0.885, 0.109], [6.285, 0.651, 7.907], [9.493, 0.224, 1.629], [5.161, 1.504, 4.078], [6.088, 5.306, 4.728], [2.684, 1.064, 9.315]], "N": [[1.612, 1.574, 5.286], [7.996, 10.389, 5.348], [2.749, 8.217, 1.055], [9.732, 5.125, 5.596], [9.109, 6.324, 8.601], [2.591, 8.981, 7.248], [4.075, 1.62, 9.702], [4.965, 5.88, 4.98], [5.743, 1.509, 1.145], [6.561, 5.901, 9.677], [7.934, 3.907, 9.209], [6.093, 2.352, 3.416], [2.406, 10.179, 9.581], [0.24, 6.932, 0.453], [8.247, 0.209, 2.526], [4.727, 10.009, 0.303]], "O": [[10.114, 1.315, 1.187], [2.391, 0.362, 1.484], [5.787, 0.139, 3.888], [1.703, 3.198, 1.536], [6.422, 4.118, 1.246], [8.733, 7.252, 1.876], [7.259, 5.395, 6.869], [1.567, 1.948, 9.879], [6.09, 10.392, 9.004], [3.253, 3.373, 5.741], [10.123, 2.302, 8.28], [10.43, 0.479, 4.037], [2.558, 5.694, 7.072], [0.603, 7.209, 5.945], [5.886, 2.055, 8.1], [2.516, 6.686, 9.428], [8.972, 8.59, 10.052], [10.111, 9.565, 1.521], [4.085, 3.786, 2.339], [9.521, 8.675, 4.121], [7.868, 0.803, 7.833], [10.292, 0.255, 6.76], [0.509, 4.366, 9.892], [2.833, 5.827, 1.347], [4.541, 7.614, 3.046], [1.552, 9.645, 4.953], [3.262, 8.102, 5.128], [1.016, 7.084, 3.255], [5.737, 0.13, 6.648], [7.235, 4.733, 4.472], [4.076, 3.624, 8.204], [1.563, 3.308, 7.623], [2.328, 0.868, 7.816], [5.869, 8.477, 5.164], [10.06, 5.329, 2.717], [3.914, 1.487, 4.508], [0.472, 8.019, 8.415], [1.727, 4.867, 3.456], [8.725, 5.149, 0.787], [5.217, 6.828, 0.775], [8.236, 3.027, 6.363], [5.61, 8.137, 9.401], [8.664, 8.859, 7.485]], "Si": [[7.287, 4.639, 0.013], [7.662, 5.489, 8.417], [2.955, 4.157, 7.137], [5.47, 3.049, 1.974], [2.566, 4.33, 2.185], [4.678, 7.473, 4.655], [3.024, 9.795, 0.524], [9.688, 8.151, 0.858], [3.948, 7.197, 1.652], [6.351, 9.994, 5.364], [9.482, 7.978, 8.59], [6.696, 0.919, 2.527], [8.211, 4.523, 5.821], [9.028, 10.188, 4.009], [1.889, 6.984, 0.253], [8.78, 10.354, 6.89], [0.741, 3.093, 9.035]]}}, "notes_on_the_results": {"known_limit": "Over the 6 cells of amorphous Si₄₄B₄₀Al₁₆ oxynitride with 27% N, 10 of the 96 B atoms have only two neighbours. The learned potential's fast quench often leaves such atoms, so boron's coordination here, and the properties that depend on it, needn't be a real glass's."}, "run_times": ["melt and quench on the learned potential PET-MAD-S 1.6 (with VASP's single points, to correct its pressure), 6 runs (98 to 103 atoms): 3,777 to 5,904 s each on 4 vCPUs (AMD EPYC, Intel Xeon).", "r²SCAN+rVV10 relaxation in VASP, 6 runs (98 to 103 atoms): 262 to 582 s each on 16 vCPUs (AMD EPYC, Intel Xeon).", "r²SCAN response to a field in VASP, 4 runs (98 to 103 atoms): 622 to 1,195 s each on 16 vCPUs (AMD EPYC, Intel Xeon).", "r²SCAN+rVV10 force constants in VASP, 4 runs (98 to 103 atoms): 373 to 607 s each on 16 vCPUs (AMD EPYC, Intel Xeon).", "r²SCAN+rVV10 elastic constants in VASP, 6 runs (98 to 103 atoms): 545 to 752 s each on 16 vCPUs (AMD EPYC, Intel Xeon).", "HSE06 levels in VASP, 4 runs (98 to 103 atoms): 91 to 132 s each on 16 vCPUs (AMD EPYC, Intel Xeon).", "r²SCAN optical spectrum in VASP, 4 runs (98 to 103 atoms): 408 to 535 s each on 16 vCPUs (AMD EPYC).", "r²SCAN response to a field in VASP (again, by damped steps, as the Born charges had missed their sum rule) (103 atoms): 820 s on 16 vCPUs (Intel Xeon)."]}